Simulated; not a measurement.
{"formula": "Na2SmBiSe4", "space_group": "P2/m", "property": "effective masses", "method": {"name": "r²SCAN+rVV10 without spin–orbit coupling or phonons, as the bare bands' conductivity masses, averaged over each edge's carriers at 300 K", "program": "Our DFT code and BoltzTraP2 26.3.1", "known_error": "Without spin–orbit coupling, masses in compounds of Tl, Pb, Bi, Po or At can be far off, and in our tests on two lead chalcogenides were about four times the measured ones or more."}, "notes": ["A carrier's mass is the harmonic mean over directions.", "The distance to the next band is the least at one k-point, among the states within 0.1 eV of the edge.", "Spin–orbit coupling on its heavy atoms can change the masses markedly.", "Real 4f levels, which are left out, can lie within the gap, and then take the place of a band edge.", "Coordinates of k are in the reciprocal axes of the conventional cell.", "The remaining notes are on the crystal's structure and ground state.", "Sm is calculated as trivalent, with its 4f electrons held in the core, so their moment and levels are left out. Its PAW file is pslibrary's, regenerated with an added f projector that was set by agreement with VASP.", "Sm's empty 4f level may really lie below the conduction band, and narrow the gap.", "Without spin–orbit coupling, the gap in r²SCAN+rVV10 of a compound of Pb, Bi or Po can be far wider than the real one, as it is in PbTe and Bi₂Te₃.", "With spin–orbit coupling a gap in r²SCAN+rVV10 is usually too narrow, so it needn't be nearer the real one than the gap without.", "The ground state's values with spin–orbit coupling are our DFT code's without it, plus the changes that VASP finds in r²SCAN, since our DFT code can't add it with our PAW files that hold 4f electrons in the core."], "caution": "The crystal's structure or ground state is in some doubt; see the notes after the results.", "structure": {"cell": {"a": 7.271, "b": 4.185, "c": 7.319, "beta": 109.28}, "sites": [["Na", "1a", 0, 0, 0], ["Na", "1e", 0.5, 0.5, 0], ["Sm", "1f", 0, 0.5, 0.5], ["Bi", "1g", 0.5, 0, 0.5], ["Se", "2m", 0.2448, 0, 0.7382], ["Se", "2n", 0.2513, 0.5, 0.259]], "relaxed_in": "r²SCAN+rVV10", "starting_structure": "a calculated one from the Alexandria database"}, "values": {"electron_mass_mₑ": 0.31, "electron_masses_by_direction_mₑ": {"along b": 0.17, "at 14° from a": 0.46, "at 14° from the normal to the ab plane": 0.61}, "electron_density_of_states_mass_mₑ": 0.5, "effective_density_of_conduction_states_at_300_K_per_cm3": 8.8e+18, "conduction_bottom_at": "zone-boundary point k = (0.5, 0, 0)", "distance_to_the_next_conduction_band_eV": 0.55, "hole_mass_mₑ": 0.5, "hole_masses_by_direction_mₑ": {"at 11° from a": 0.24, "at 11° from the normal to the ab plane": 1.0, "along b": 1.2}, "hole_density_of_states_mass_mₑ": 0.64, "effective_density_of_valence_states_at_300_K_per_cm3": 1.3e+19, "valence_top_at": "zone-boundary point k = (0, 0.5, 0)", "distance_to_the_next_valence_band_eV": 0.69}, "ground_state": {"method": "r²SCAN+rVV10", "program": "our DFT code", "energy_above_hull_meV_per_atom": 2, "magnetic_order_without_4f_moments": "none"}, "notes_on_the_results": {"notes": ["The remaining notes are on the crystal's structure and ground state.", "The ground state's band edges weren't searched for again with spin–orbit coupling, so its gap with that may be too wide."]}, "run_times": {"this_property": ["Our DFT code, r²SCAN+rVV10 single point with band energies, 5 runs (8 atoms, 48 k-points): from 8 s (bands at 78 k-points) to 30 s (bands at 320 k-points) on 16 vCPUs (Intel Xeon), summing to 78 s.", "Our DFT code, r²SCAN+rVV10 single point with band energies (8 atoms, 48 k-points, bands at 14 k-points): 15 s on 4 vCPUs (Intel Xeon).", "BoltzTraP2, band interpolation and Boltzmann transport (8 atoms, 5 bands, 589 irreducible k-points): 21 s on 4 vCPUs (AMD EPYC).", "Together these used 23 vCPU-minutes."]}}